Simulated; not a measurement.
{"formula": "FeGeO3", "space_group": "C2/c", "property": "dielectric response", "method": {"name": "r²SCAN+U (U = 2.5 eV on Fe) finite displacements for the vibrations and the Born charges, by forces and Berry phases, and HSE06 perturbation theory for the electronic permittivity, at 0 K, in its magnetic order", "program": "dft", "known_error": "In our tests of this method on magnetic insulators in which HSE06 gave a value, most of them with a U, the electronic permittivity was typically 5% from the measured one (12 crystals, whose mean errors reached 10%), and the static one typically 7% (15, many measured at room temperature, whose mean errors reached 21%)."}, "notes": ["Perturbation theory here doesn't take r²SCAN with spin, so the electronic permittivity is HSE06's, on the same structure.", "The indices and the reflectance, at normal incidence, hold well below the gap and above the vibrations, and the polarisability is by Clausius and Mossotti's relation. A single permittivity is a mean over directions, and the single index and the reflectance follow from the mean electronic permittivity. The principal indices are listed lowest first, and the birefringence is their spread.", "Tensors have x along a and y in the plane of a and b, and a Born tensor is that of the atom at its site's listed position, with a row for each direction of the field. An element's sites are numbered in the structure's order.", "The listed frequencies are harmonic, at Γ and transverse, with each degenerate set given once. Stability away from Γ wasn't calculated.", "The remaining notes are on the crystal's structure and ground state.", "In our tests on oxides, the gap in r²SCAN with a U missed measured ones by 0.5 eV on average, and was about as often too wide as too narrow.", "r²SCAN+U can choose the wrong magnetic order, or give one to a crystal that really has none."], "caution": "Some of these results are doubtful; see the notes after them.", "structure": {"cell": {"a": 9.823, "b": 9.163, "c": 5.211, "beta": 101.79}, "sites": [["Fe", "4e", 0, 0.0914, 0.25], ["Fe", "4e", 0, 0.7294, 0.25], ["Ge", "8f", 0.1994, 0.4078, 0.2834], ["O", "8f", 0.1159, 0.2596, 0.1186], ["O", "8f", 0.1195, 0.09, 0.6415], ["O", "8f", 0.1413, 0.4346, 0.5851]], "relaxed_in": "r²SCAN+U (U = 2.5 eV on Fe)", "starting_structure": "a measured one from the Crystallography Open Database"}, "values": {"static_permittivity": 8.84, "electronic_permittivity": 3.65, "ionic_permittivity": 5.19, "refractive_index": 1.91, "principal_refractive_indices": [1.892, 1.892, 1.945], "birefringence": 0.053, "reflectance_below_the_gap": 0.098, "electronic_polarisability_Å3_per_formula_unit": 6.42, "static_permittivity_tensor": [[9.51, 0, -0.46], [0, 8.29, 0], [-0.46, 0, 8.72]], "electronic_permittivity_tensor": [[3.61, 0, 0.07], [0, 3.58, 0], [0.07, 0, 3.75]], "born_charges_e": [{"site": "Fe1", "mean": 2.34, "tensor": [[2.25, 0, -0.06], [0, 2.63, 0], [0.03, 0, 2.15]]}, {"site": "Fe2", "mean": 2.41, "tensor": [[2.27, 0, 0.11], [0, 2.14, 0], [0.16, 0, 2.81]]}, {"site": "Ge", "mean": 3.35, "tensor": [[3.35, 0.31, 0.12], [-0.18, 3.14, 0.17], [0.08, -0.1, 3.55]]}, {"site": "O1", "mean": -1.86, "tensor": [[-1.67, -0.51, -0.3], [-0.45, -1.93, -0.27], [-0.28, -0.12, -1.97]]}, {"site": "O2", "mean": -1.92, "tensor": [[-2.32, -0.07, -0.21], [0.09, -1.74, 0.04], [-0.21, 0.03, -1.69]]}, {"site": "O3", "mean": -1.95, "tensor": [[-1.61, -0.14, 0.37], [-0.14, -1.86, -0.54], [0.32, -0.59, -2.37]]}], "infrared_active_frequencies_cm-1": [138, 155, 161, 187, 199, 216, 225, 245, 247, 263, 280, 295, 310, 328, 357, 365, 407, 428, 447, 524, 575, 708, 716, 737, 785, 801, 818], "permittivity_that_each_adds": [0.04, 0.06, 0.09, 0.28, 0.71, 0.08, 0.48, 0.15, 0.0, 0.09, 0.0, 0.18, 0.01, 0.01, 0.96, 0.71, 0.14, 0.18, 0.02, 0.25, 0.05, 0.18, 0.09, 0.27, 0.03, 0.06, 0.05], "other_optical_frequencies_cm-1": [103, 109, 133, 145, 145, 147, 164, 195, 225, 241, 242, 272, 278, 291, 321, 325, 360, 374, 390, 407, 445, 450, 549, 566, 706, 707, 770, 771, 803, 811], "highest_polar_longitudinal_frequency_cm-1": 863}, "ground_state": {"method": "r²SCAN+U", "program": "dft", "energy_above_hull_meV_per_atom": 8, "magnetic_order": "antiferromagnetic"}, "notes_on_the_results": {"notes": ["Of the 5.19 that the ions add to the mean permittivity, 0.96 comes from the vibration at 357 cm⁻¹ (kinetic energy 80% O and 15% Fe), 0.71 from that at 199 cm⁻¹ (58% O, 31% Fe and 12% Ge) and 0.71 from that at 365 cm⁻¹ (83% O and 13% Ge). The lowest vibration that adds 0.1 or more is at 187 cm⁻¹ (72% Fe, 17% Ge and 11% O), and adds 0.28. The polar vibrations' mean frequency, weighted by what each adds and taken over inverse squares, is 283 cm⁻¹. That leaves out those under 161 cm⁻¹, which together add only 0.10.", "The lowest optical vibration's kinetic energy is 55% Ge, 28% Fe and 18% O, and the highest one's 86% O and 14% Ge.", "Where the gap without exact exchange is narrow or closed, as it is here, HSE06's electronic permittivity can be far off.", "The structure's symmetry forbids piezoelectricity.", "For comparison, the crystal was relaxed again and calculated wholly in PBEsol, with a U of 3.5 eV on Fe. Its volume there is 0.4% smaller. That gives a mean electronic permittivity of 4.33 and a static one of 9.99, with the lowest vibration at 98 cm⁻¹. That relaxation, and any run in PBEsol with phonons or Berry phases, count in this record's times, but not in its values."]}, "run_times": {"this_property": ["r²SCAN+U finite-difference Γ-point phonons with their ground state (40 atoms, 54 k-points, spin-polarised): 4.2 h on 16 vCPUs (AMD EPYC).", "r²SCAN+U single point with Berry-phase polarisation, 31 runs (40 atoms, 112 k-points, spin-polarised): 5.0 to 16 min each on 16 vCPUs (AMD EPYC), summing to 6.7 h.", "HSE06 single point (40 atoms, 20 k-points, spin-polarised): 34 min on 16 vCPUs (AMD EPYC).", "HSE06 DFPT permittivity and Born charges with their ground state (40 atoms, 20 k-points, spin-polarised): 2.8 h on 32 vCPUs (AMD EPYC).", "PBEsol+U single point, 4 runs (40 atoms, spin-polarised): from 16 s (24 k-points) to 31 s (96 k-points) on 16 vCPUs (AMD EPYC), summing to 87 s.", "PBEsol+U search for the lowest filling of the orbitals (40 atoms, 6 k-points, spin-polarised, light settings): 97 s on 4 vCPUs (AMD EPYC).", "PBEsol+U relaxation, 2 runs (40 atoms, spin-polarised): 24 s (54 k-points, 2 steps) and 41 s (24 k-points, 6 steps) on 16 vCPUs (AMD EPYC).", "PBEsol+U single point with band energies, 2 runs (40 atoms, 84 k-points, spin-polarised): 40 s (bands at 21 k-points) and 87 s (bands at 107 k-points) on 16 vCPUs.", "PBEsol+U DFPT Γ-point phonons, permittivity and Born charges with their ground state (40 atoms, 54 k-points, 96-point k-mesh for the field's response in a reduced basis, spin-polarised): 2.9 h on 32 vCPUs (AMD EPYC).", "Together these used 365 vCPU-hours."]}}